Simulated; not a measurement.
{"formula": "EuPdSi", "space_group": "P2_13", "property": "magnetic ground state among collinear orders", "method": {"name": "r²SCAN", "program": "dft", "known_error": "On compounds whose moments are Eu's in our tests, it told rightly whether a magnet has a net moment or is an antiferromagnet in 40 of 65, gave a net moment to 25 of the 51 antiferromagnets, and gave moments to all 6 that have no magnetic order. Its competing phases and elements may have used one too. Put on one zero, their energies agreed within 0.13 meV per atom in nine of ten, but about one magnetic run in fifty ended in another state."}, "notes": ["The moments are spins alone, and a site's is that within a sphere whose radius is about 0.4 of its atom's shortest bond.", "The polarisation is averaged over about 0.1 eV.", "Eu's filled 4f levels lie too high, and can add states of one spin at the Fermi level, so the polarisation may be far too large.", "r²SCAN puts Eu's filled 4f levels too high, which narrows the gap of a compound of divalent Eu or closes it, and its volume can be 5% too small.", "r²SCAN can choose the wrong magnetic order in a metal."], "caution": "Some of these results are doubtful; see the notes after them.", "values": {"magnetic_order": "ferromagnetic", "kind_of_order_is_decided_in_this_method": false, "net_moment_μB_per_formula_unit": 6.97, "magnetisation_T": 1.22, "site_moments_μB": {"Eu": 6.8}, "spin_polarisation_at_fermi_level_percent": 61, "list_of_orders": [{"order": "parallel spins", "energy_meV_per_magnetic_atom": 0}, {"order": "spins opposed in half of the Eu–Eu pairs at 3.93 Å, half at 6.00 Å and all at 6.43 Å", "energy_meV_per_magnetic_atom": 1.0}, {"order": "spins opposed in 2/3 of the Eu–Eu pairs at 3.93 Å, 1/3 at 6.00 Å and 2/3 at 6.43 Å", "energy_meV_per_magnetic_atom": 2.1}, {"order": "spins opposed in 2/3 of the Eu–Eu pairs at 3.93 Å, 2/3 at 6.00 Å and 1/3 at 6.43 Å", "energy_meV_per_magnetic_atom": 2.4}]}, "structure": {"cell": {"a": 6.425}, "sites": [["Eu", "4a", 0.1241, 0.1241, 0.1241], ["Pd", "4a", 0.4135, 0.4135, 0.4135], ["Si", "4a", 0.8313, 0.8313, 0.8313]], "relaxed_in": "r²SCAN", "starting_structure": "a calculated one from the Materials Project"}, "ground_state": {"method": "r²SCAN", "program": "dft", "energy_above_hull_meV_per_atom": 0}, "notes_on_the_results": {"notes": ["By their coarse meshes of k-points, the list's energies can be several meV off.", "The magnetic order is undecided, since the lowest states are too close to rank with confidence. One of them has opposed spins and no net moment, and the values are for another.", "This is the lowest state found from eight collinear starts. The list's distances and energies, per Eu, are from rougher runs with fewer k-points, on the structure relaxed from parallel spins. With the full k-points, and relaxed only where that promised a gain, the best other state lies 0.9 meV per Eu higher. The list leaves out further states, from +3.0 up."]}}